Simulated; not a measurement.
{"formula": "Ba3InSe4Br", "space_group": "I4/mcm", "property": "electronic permittivity and Born charges", "method": {"name": "HSE06 perturbation theory, with the ions held, on the structure from r²SCAN+rVV10", "program": "dft", "known_error": "In our tests of HSE06 on 19 crystals without moments, the electronic permittivity was typically 2% from the measured one, and at worst 35% too low."}, "notes": ["The indices and the reflectance, at normal incidence, hold well below the gap and above the vibrations, and the polarisability is by Clausius and Mossotti's relation. A single permittivity is a mean over directions, and the single index and the reflectance follow from the mean electronic permittivity. The principal indices are listed lowest first, and the birefringence is their spread.", "Tensors have x along a and y in the plane of a and b, and a Born tensor is that of the atom at its site's listed position, with a row for each direction of the field. An element's sites are numbered in the structure's order.", "The structure's stability wasn't tested in HSE06.", "The remaining notes are on the crystal's structure and ground state.", "The gap in r²SCAN+rVV10 is typically 20 to 30% too narrow, by our tests."], "values": {"electronic_permittivity": 5.23, "refractive_index": 2.29, "principal_refractive_indices": [2.259, 2.259, 2.341], "birefringence": 0.082, "reflectance_below_the_gap": 0.153, "electronic_polarisability_Å3_per_formula_unit": 39.3, "electronic_permittivity_tensor": [[5.1, 0, 0], [0, 5.1, 0], [0, 0, 5.48]], "born_charges_e": [{"site": "Ba1", "mean": 2.83, "tensor": [[2.98, 0, 0], [0, 2.98, 0], [0, 0, 2.53]]}, {"site": "Ba2", "mean": 2.72, "tensor": [[2.65, 0.32, 0], [0.32, 2.65, 0], [0, 0, 2.87]]}, {"site": "In", "mean": 2.69, "tensor": [[2.44, 0, 0], [0, 2.44, 0], [0, 0, 3.19]]}, {"site": "Se", "mean": -2.34, "tensor": [[-2.25, -0.29, -0.33], [-0.29, -2.25, -0.33], [-0.34, -0.34, -2.53]]}, {"site": "Br", "mean": -1.59, "tensor": [[-1.72, 0.13, 0], [-0.13, -1.72, 0], [0, 0, -1.34]]}]}, "structure": {"cell": {"a": 8.663, "c": 14.992}, "sites": [["Ba", "4a", 0, 0, 0.25], ["Ba", "8h", 0.1506, 0.6506, 0], ["In", "4b", 0, 0.5, 0.25], ["Se", "16l", 0.1614, 0.6614, 0.3578], ["Br", "4c", 0, 0, 0]], "relaxed_in": "r²SCAN+rVV10", "starting_structure": "a calculated one from the Open Quantum Materials Database"}, "ground_state": {"method": "r²SCAN+rVV10", "program": "dft", "energy_above_hull_meV_per_atom": 0, "magnetic_order": "none"}, "run_times": {"this_property": ["HSE06 single point (18 atoms, 2×2×2 k-mesh): 16 s on 16 vCPUs (AMD EPYC).", "HSE06 DFPT permittivity and Born charges with their ground state (18 atoms, 2×2×2 k-mesh, further k-points of its own for the field's response): 83 s on 32 vCPUs (AMD EPYC).", "Together these used 49 vCPU-minutes."]}}